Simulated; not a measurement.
{"formula": "Zr6Co2Ir", "space_group": "Immm", "property": "Mössbauer parameters", "of": {"nucleus": "193Ir"}, "method": {"name": "r²SCAN", "program": "dft", "known_error": "These runs use's own PAW data, which differ from the ground state's."}, "notes": ["Spin–orbit coupling is left out, which can move the gradients at and beside Ir. In our tests it moved some heavy elements' by next to nothing, and Bi's in Bi₂Se₃ by over half.", "The remaining notes are on the crystal's structure and ground state.", "r²SCAN puts the magnetic metals Cr, Fe and Co too low in energy beside many of their compounds, so one that has been made can seem unstable, most of all where that element is among its competing phases."], "values": {"sites": {"Ir1": {"isomer_shift_mm_per_s": 1.2, "quadrupole_splitting_mm_per_s": -0.26, "Vzz_1e21_V_per_m2": -1.64, "asymmetry": 0.54, "Vzz_axis": "along b"}, "Ir2": {"isomer_shift_mm_per_s": 2.14, "quadrupole_splitting_mm_per_s": 2.52, "Vzz_1e21_V_per_m2": 16.3, "asymmetry": 0.01, "Vzz_axis": "along c"}}, "mean_isomer_shift_mm_per_s": 1.67}, "structure": {"cell": {"a": 8.64, "b": 8.681, "c": 9.106}, "sites": [["Zr", "8l", 0, 0.308, 0.2376], ["Zr", "8m", 0.1986, 0, 0.1703], ["Zr", "8n", 0.2914, 0.319, 0], ["Co", "4g", 0, 0.1544, 0], ["Co", "4i", 0, 0, 0.3652], ["Ir", "2b", 0, 0.5, 0.5], ["Ir", "2d", 0.5, 0, 0.5]], "relaxed_in": "r²SCAN", "starting_structure": "a calculated one from the Alexandria database"}, "ground_state": {"method": "r²SCAN", "program": "dft", "energy_above_hull_meV_per_atom": 51, "magnetic_order": "none"}, "notes_on_the_results": {"notes": ["The parameters are for atoms at rest. Velocities are for the γ ray of 73 keV. The splitting has the sign of eQVzz, for the ground level's tabulated quadrupole moment Q of +751 mb (Stone, IAEA, INDC(NDS)-0833, 2021). A site's number counts its element's sites in the structure's order.", "By Löwdin's projections in the DFT code, Ir1's d orbitals hold 7.94 electrons, and dxy + dx²−y² − (dxz + dyz)/2 − dz² is +0.01, with z along the axis of Vzz; Ir2's d orbitals hold 7.98 electrons, and dxy + dx²−y² − (dxz + dyz)/2 − dz² is +0.02, with z along the axis of Vzz. These counts move charge from anions to cations, so they compare only between sites with like neighbours, and to about 0.03 electron. A positive imbalance makes Vzz more positive, but uneven p orbitals, which aren't counted, often outweigh it.", "The isomer shift is against Ir metal, from the density at the nucleus by a straight line that is fitted to the measured shifts of 7 sites. So few sites make the known error itself unsure, and five of them are complex ions, which we calculated in salts of our own choice."]}, "run_times": {"this_property": ["r²SCAN single point with electric field gradients (18 atoms, 576 k-points): 2.4 min on 4 vCPUs (Intel Xeon).", "r²SCAN single point with electric field gradients on a coarser k-mesh as a check (18 atoms, 256 k-points): 2.5 min on 4 vCPUs (Intel Xeon).", "r²SCAN single point (18 atoms, 256 k-points): 29 s on 16 vCPUs (AMD EPYC).", "Together these used 27 vCPU-minutes."]}}